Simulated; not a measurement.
{"formula": "MnPd12Cu3", "space_group": "P4/mmm", "property": "relaxed structure and formation energy", "method": {"name": "r²SCAN", "program": "dft", "known_error": "On magnetic metals in our tests, it missed measured formation enthalpies by 0.08 eV per atom and volumes by 2% on average. Its competing phases and elements may have used any of our builds. Put on one zero, their energies agreed within 0.13 meV per atom in nine of ten, but about one magnetic run in fifty ended in another state."}, "notes": ["A learned potential took the relaxation's first steps, and DFT finished it. No distortion of lower symmetry was looked for, except any that an order of spins or orbitals brings, so the crystal may be unstable against one.", "The hull is built from a list of measured and predicted phases of these elements, in the same method. Most of those were relaxed by a learned potential and then loosely by DFT, which in a few left the potential's cell as it was.", "In our tests the cohesive energies of 22 transition metals missed by 0.4 eV per atom on average, and a compound carries its elements' errors in proportion.", "The states at the Fermi level are averaged over about 0.1 eV.", "A label such as Pd1 counts that element's sites, in the structure's order.", "The formation energy is relative to antiferromagnetic δ-Mn (lower in r²SCAN than its usual form), fcc Pd (ferromagnetic in r²SCAN, unlike the real metal; the moments lower that metal by about 10 meV per Pd atom) and fcc Cu.", "Our list of phases has no other structure of this formula, so none was compared.", "r²SCAN can give a metal moments that are too large, or that the real one lacks, and can choose the wrong order."], "values": {"formation_energy_eV_per_atom": -0.138, "energy_above_hull_meV_per_atom": 8, "cohesive_energy_eV_per_atom": 4.15, "band_gap_eV": 0.0, "states_at_fermi_level_per_eV_per_atom": 0.92, "unenhanced_sommerfeld_coefficient_mJ_per_K2_per_mol_of_atoms": 2.17, "density_g_per_cm3": 11.04, "volume_Å3_per_atom": 14.31, "magnetic_order": "antiferromagnetic", "kind_of_order_is_decided_in_this_method": true, "net_moment_μB_per_formula_unit": 0.0, "dimensions_of_bonding": 3, "is_polar": false, "nearest_neighbours_Å": {"Pd–Cu": 2.71, "Pd–Pd": 2.71, "Mn–Pd": 2.73}, "neighbours": {"Mn": "12 Pd (4 at 2.73 and 8 at 2.76 Å) [cuboctahedron]", "Pd1": "4 Mn at 2.73 Å and 8 Pd at 2.76 Å [cuboctahedron]", "Pd2, Pd3 and Pd5": "8 Pd at 2.71 to 2.73 Å and 4 Cu at 2.71 to 2.73 Å [cuboctahedron]", "Pd4": "8 Pd (2 at 2.71, 4 at 2.73 and 2 at 2.76 Å), 2 Cu at 2.72 Å and 2 Mn at 2.76 Å [cuboctahedron]", "Cu1 and Cu2": "12 Pd at 2.71 to 2.73 Å [cuboctahedron]"}, "shortest_distances_of_other_pairs_Å": {"Cu–Cu": 3.8, "Mn–Mn": 3.86, "Mn–Cu": 3.88}, "lowest_mixture_of_other_formulas": [{"formula": "MnPd10", "space_group": "C2/m", "share_of_atoms": 0.458, "formation_energy_eV_per_atom": -0.144, "structure_is_by_analogy": true}, {"formula": "PdCu", "space_group": "Pm-3m", "share_of_atoms": 0.375, "formation_energy_eV_per_atom": -0.124, "structure_is_from": "the Materials Project"}, {"formula": "MnPd7", "space_group": "Fm-3m", "share_of_atoms": 0.167, "formation_energy_eV_per_atom": -0.198, "structure_is_from": "OQMD"}], "energy_above_that_mixture_meV_per_atom": 8}, "structure": {"cell": {"a": 3.86, "c": 15.366}, "sites": [["Mn", "1a", 0, 0, 0], ["Pd", "1c", 0.5, 0.5, 0], ["Pd", "1d", 0.5, 0.5, 0.5], ["Pd", "2h", 0.5, 0.5, 0.2521], ["Pd", "4i", 0, 0.5, 0.128], ["Pd", "4i", 0, 0.5, 0.3764], ["Cu", "1b", 0, 0, 0.5], ["Cu", "2g", 0, 0, 0.2528]], "relaxed_in": "r²SCAN", "before_relaxation": {"source": "a calculated one from the Alexandria database", "space_group": "P4/mmm", "cell": {"a": 3.9, "c": 15.576}, "sites": [["Mn", "1a", 0, 0, 0], ["Pd", "1c", 0.5, 0.5, 0], ["Pd", "1d", 0.5, 0.5, 0.5], ["Pd", "2h", 0.5, 0.5, 0.2512], ["Pd", "4i", 0, 0.5, 0.1267], ["Pd", "4i", 0, 0.5, 0.3759], ["Cu", "1b", 0, 0, 0.5], ["Cu", "2g", 0, 0, 0.2517]]}}, "notes_on_the_results": {"notes": ["The relaxed crystal is itself among the listed phases, one from Alexandria."]}, "run_times": {"relaxation_and_ground_state": ["The learned potential PET-OMat, first guess at the structure, which DFT may not use (16 atoms): 10 s on 4 vCPUs (AMD EPYC).", "r²SCAN single point, 3 runs (16 atoms, spin-polarised): from 23 s (36 k-points) to 47 s (196 k-points, light settings) on 4 vCPUs (Intel Xeon), summing to 1.9 min.", "r²SCAN single point, 11 runs (spin-polarised): from 15 s (16 atoms, 243 k-points, light settings) to 6.5 min (64 atoms, 64 k-points, light settings) on 16 vCPUs, summing to 13 min.", "r²SCAN relaxation, 2 runs (16 atoms, spin-polarised): 19 s (196 k-points, 5 steps) and 39 s (864 k-points, 4 steps) on 16 vCPUs (AMD EPYC).", "r²SCAN single point with band energies (32 atoms, 576 k-points, bands at 77 k-points, spin-polarised): 5.0 min on 16 vCPUs (Intel Xeon).", "Together these used 5.1 vCPU-hours."]}}